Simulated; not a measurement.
{"series": "Knocking H off Si(110), with one H on each top Si atom, from atom 72", "what_changes": "the kick's angle from the normal, at one azimuth", "about": "These values are gathered from the members' own records, and the series may have further members that aren't given here. A pair of members is compared in the methods that have both. The methods disagree on it if two put it in opposite orders, each by more than any stated margin, and it's otherwise too close to tell if one is within that margin. Signs are counted likewise. A percentage is null where the mean size is within the margin. Agreement between methods doesn't show that they're right.", "quantities": [{"quantity": "the least kick that takes it off, in eV", "methods_and_checks": ["Molecular dynamics in r²SCAN in VASP, on few k-points, with each threshold found to within 3%. Where surfaces are compared, each has one site, chosen for its few bonds to the host, and beside a foreign atom if any is. It needn't be the easiest site. A group's atoms all get the same velocity, and the threshold for a recoil of just one of them could be quite different. A sample was searched again in other functionals. Three thresholds in r²SCAN were checked against electron-beam damage. A threshold's largest part is the energy to free an atom, which was checked by 24 elements' cohesive energies, without zero-point or spin–orbit terms. In r²SCAN those are a mean of 0.36 eV (6%) off, and the differences between elements 0.51 eV (25%), of which 94% have the right sign. The three thresholds meet the marks that were set beforehand, but those differences miss theirs, of 20%, so a comparison between elemental solids is rough."], "members": [{"member": "0°", "r²SCAN": 3.69}, {"member": "25°", "r²SCAN": 3.67}, {"member": "50°", "r²SCAN": 4.03}]}, {"quantity": "the frozen removal energy, in eV", "methods_and_checks": ["In VASP, on few k-points. The energy to take the kicked atoms far away with every atom frozen, theirs and the slab's, as single points on the r²SCAN structure. The slab and the free atoms are each neutral, and each the lowest that a few starting spins led to. The other methods start from r²SCAN's electronic states, and only rVV10 has long-range dispersion. Nothing relaxes, so it's more than a desorption energy. It can't be measured."], "members": [{"member": "0°", "r²SCAN": 3.49, "r²SCAN+rVV10": 3.5, "PBEsol": 3.49, "RPBE": 3.33, "HSE06": 3.48}, {"member": "25°", "r²SCAN": 3.49, "r²SCAN+rVV10": 3.5, "PBEsol": 3.49, "RPBE": 3.33, "HSE06": 3.48}, {"member": "50°", "r²SCAN": 3.49, "r²SCAN+rVV10": 3.5, "PBEsol": 3.49, "RPBE": 3.33, "HSE06": 3.48}], "agreement": {"margin": 0.1, "all methods": {"on_each_member's_sign": {"agree": 3, "disagree": 0}, "on_each_pair's_order": {"agree": 0, "disagree": 0, "too_close_to_tell": 3}}, "r²SCAN+rVV10 against r²SCAN": {"on_each_member's_sign": {"agree": 3, "disagree": 0}, "on_each_pair's_order": {"agree": 0, "disagree": 0, "too_close_to_tell": 3}, "mean_difference": 0.01, "mean_absolute_difference_as_percent_of_the_mean_size": 0.3, "mean_absolute_difference_in_changes_between_members_as_percent_of_their_mean_size": null}, "PBEsol against r²SCAN": {"on_each_member's_sign": {"agree": 3, "disagree": 0}, "on_each_pair's_order": {"agree": 0, "disagree": 0, "too_close_to_tell": 3}, "mean_difference": 0.0, "mean_absolute_difference_as_percent_of_the_mean_size": 0.0, "mean_absolute_difference_in_changes_between_members_as_percent_of_their_mean_size": null}, "RPBE against r²SCAN": {"on_each_member's_sign": {"agree": 3, "disagree": 0}, "on_each_pair's_order": {"agree": 0, "disagree": 0, "too_close_to_tell": 3}, "mean_difference": -0.16, "mean_absolute_difference_as_percent_of_the_mean_size": 4.6, "mean_absolute_difference_in_changes_between_members_as_percent_of_their_mean_size": null}, "HSE06 against r²SCAN": {"on_each_member's_sign": {"agree": 3, "disagree": 0}, "on_each_pair's_order": {"agree": 0, "disagree": 0, "too_close_to_tell": 3}, "mean_difference": -0.01, "mean_absolute_difference_as_percent_of_the_mean_size": 0.3, "mean_absolute_difference_in_changes_between_members_as_percent_of_their_mean_size": null}}}]}